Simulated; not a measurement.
{"formula": "Cs2HgIn2Cl6", "space_group": "P-1", "property": "electric field gradients and quadrupole couplings", "method": {"name": "r²SCAN+rVV10", "program": "dft", "known_error": "These runs use's own PAW data, which differ from the ground state's."}, "notes": ["The gradients are for atoms at rest. Vzz is the tensor's principal value of largest size. A coupling is the size of eQVzz/h, for the isotope's tabulated quadrupole moment Q (Stone, IAEA, INDC(NDS)-0833, 2021). A site's number counts its element's sites in the structure's order.", "Spin–orbit coupling is left out, which can move the gradients at and beside Hg and In. In our tests it moved some heavy elements' by next to nothing, and Bi's in Bi₂Se₃ by over half.", "We haven't compared a gradient at Hg with measurement, so the known error doesn't cover it.", "The remaining notes are on the crystal's structure and ground state.", "The gap of a halide in r²SCAN+rVV10 is typically 25 to 35% too narrow, by our tests."], "caution": "Some of these results are doubtful; see the notes after them.", "structure": {"cell": {"a": 6.67, "b": 8.417, "c": 9.288, "alpha": 85.02, "beta": 58.43, "gamma": 71.18}, "sites": [["Cs", "2i", 0.5195, 0.2005, 0.7303], ["Hg", "1a", 0, 0, 0], ["In", "2i", 0.1974, 0.3555, 0.4134], ["Cl", "2i", 0.2755, 0.2149, 0.1639], ["Cl", "2i", 0.1453, 0.1267, 0.599], ["Cl", "2i", 0.6096, 0.3567, 0.3206]], "relaxed_in": "r²SCAN+rVV10", "starting_structure": "a calculated one from the Alexandria database"}, "values": {"sites": {"Cs": {"Vzz_1e21_V_per_m2": 3.14, "asymmetry": 0.47, "isotope": "133Cs", "quadrupole_coupling_size_MHz": 0.261, "highest_NQR_line_MHz": 0.055}, "Hg": {"Vzz_1e21_V_per_m2": 5.85, "asymmetry": 0.81, "Vzz_axis": "towards a neighbouring Cs", "isotope": "201Hg", "quadrupole_coupling_size_MHz": 54.7, "highest_NQR_line_MHz": 30.2}, "In": {"Vzz_1e21_V_per_m2": -15.3, "asymmetry": 0.27, "isotope": "115In", "quadrupole_coupling_size_MHz": 286, "highest_NQR_line_MHz": 47.3}, "Cl1": {"Vzz_1e21_V_per_m2": 14.2, "asymmetry": 0.17, "isotope": "35Cl", "quadrupole_coupling_size_MHz": 28.1, "highest_NQR_line_MHz": 14.1}, "Cl2": {"Vzz_1e21_V_per_m2": 11.7, "asymmetry": 0.1, "isotope": "35Cl", "quadrupole_coupling_size_MHz": 23.0, "highest_NQR_line_MHz": 11.5}, "Cl3": {"Vzz_1e21_V_per_m2": 14.0, "asymmetry": 0.23, "isotope": "35Cl", "quadrupole_coupling_size_MHz": 27.7, "highest_NQR_line_MHz": 14.0}}}, "ground_state": {"method": "r²SCAN+rVV10", "program": "dft", "energy_above_hull_meV_per_atom": 119, "magnetic_order": "none"}, "notes_on_the_results": {"notes": ["Where the asymmetry is near 1, Vzz's sign and axis say little.", "The remaining notes are on the crystal's structure and ground state.", "The crystal's relaxation moved far from the starting structure.", "Started from a learned potential's guess instead, DFT relaxes the crystal into another form, with space group P-1 and 37.51 Å³ per atom, which is 11 meV per atom lower, and which the energy above the hull doesn't count."]}, "run_times": {"this_property": ["r²SCAN+rVV10 single point with electric field gradients (11 atoms, 96 k-points): 78 s on 4 vCPUs (Intel Xeon)."]}}